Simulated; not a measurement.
{"formula": "Cs2KPaF8", "space_group": "I-4m2", "property": "effective masses", "method": {"name": "r²SCAN without spin–orbit coupling or phonons, as the bare bands' conductivity masses, averaged over each edge's carriers at 300 K", "program": "The DFT code and BoltzTraP2 26.3.1"}, "notes": ["A carrier's mass is the harmonic mean over directions.", "The distance to the next band is the least at one k-point, among the states within 0.1 eV of the edge.", "A density-of-states mass gives the effective density of states at 300 K, and can lie under the conductivity mass where a band isn't parabolic.", "Values are capped at 50 mₑ. A heavier mass is only rough, and the interpolation's noise can make it far too light.", "In reality an actinide's 5f bands are much changed by spin–orbit coupling and by correlation, which are left out, so the figures for any edge that is made of them are only a rough guide.", "Coordinates of k are in the reciprocal axes of the conventional cell.", "The remaining notes are on the crystal's structure and ground state.", "Few compounds of Pa have been made, so a missing competing phase is likelier than usual.", "Where empty 5f levels set the gap, that in r²SCAN can be far narrower than a hybrid functional's, and we haven't tested it against measurement.", "With spin–orbit coupling a gap in r²SCAN is usually too narrow, so it needn't be nearer the real one than the gap without."], "caution": "Some of these results are doubtful; see the notes after them.", "values": {"electron_mass_mₑ": "over 50", "electron_masses_by_direction_mₑ": {"in the ab plane": "over 50", "along c": "over 50"}, "electron_density_of_states_mass_mₑ": "over 50", "conduction_bottom_at": "Γ", "distance_to_the_next_conduction_band_eV": 0.0, "hole_mass_mₑ": 42, "hole_masses_by_direction_mₑ": {"in the ab plane": 30, "along c": "over 50"}, "hole_density_of_states_mass_mₑ": 29, "effective_density_of_valence_states_at_300_K_per_cm3": 3.8e+21, "valence_top_at": "zone-boundary point k = (0.5, 0.5, 0)", "distance_to_the_next_valence_band_eV": 0.0}, "structure": {"cell": {"a": 6.439, "c": 12.001}, "sites": [["Cs", "2a", 0, 0, 0], ["Cs", "2c", 0, 0.5, 0.25], ["K", "2b", 0, 0, 0.5], ["Pa", "2d", 0, 0.5, 0.75], ["F", "16j", 0.194, 0.2965, 0.6432]], "relaxed_in": "r²SCAN", "starting_structure": "a calculated one from the Alexandria database"}, "ground_state": {"method": "r²SCAN", "program": "dft", "energy_above_hull_meV_per_atom": 20, "magnetic_order": "none"}, "notes_on_the_results": {"notes": ["Electrons, whose edge lies at Γ: 350 mₑ in the ab plane and 560 along c, with a harmonic mean of 400. Their density-of-states mass, with all bands and valleys, is 68 mₑ. At the edge's own wavevector, the next band lies 0.03 eV higher. Among the states within 0.1 eV of the edge, that vertical distance falls to zero.", "Holes, whose edge lies at the zone-boundary point k = (0.5, 0.5, 0): 29.7 mₑ in the ab plane and 270 along c, with a harmonic mean of 42.3. Their density-of-states mass, with all bands and valleys, is 28.5 mₑ. At the edge's own wavevector, the next band lies 0.06 eV lower. Among the states within 0.1 eV of the edge, that vertical distance falls to zero.", "With spin–orbit coupling the conduction bottom is at the zone-boundary point k = (0.5, 0, 0.5), so the electrons' masses may differ from these.", "A check of the slopes at some points suggests that the interpolation makes the electrons about 10% too heavy."], "on_the_method": {"known_error": "We have no test on bands as narrow as its electrons' and holes', whose masses depend strongly on the functional, and whose real carriers often hop as small polarons."}}, "run_times": {"this_property": ["r²SCAN single point with band energies, 3 runs (12 atoms, 36 k-points): from 10 s (bands at 1 k-point) to 24 s (bands at 63 k-points) on 4 vCPUs (Intel Xeon), summing to 51 s.", "r²SCAN single point with band energies, 2 runs (12 atoms, 36 k-points, bands at 320 k-points): 18 to 26 s each on 16 vCPUs (Intel Xeon).", "BoltzTraP2, band interpolation and Boltzmann transport (12 atoms, 14 bands, 54 irreducible k-points): 6 s on 4 vCPUs (Intel Xeon).", "Together these used 16 vCPU-minutes."]}}